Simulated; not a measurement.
{"formula": "Sr2ZnTaO6", "space_group": "P2_1/c", "property": "orbital make-up of the electronic states", "method": {"name": "r²SCAN, with Löwdin's projections of the states", "program": "our DFT code", "known_error": "In our tests on 61 crystals, our DFT code and VASP agreed within 0.05 eV on a centre and 1 point on a share nine times in ten, but another choice of orbitals often changes a share by 10 to 60% of itself, and typically moves a centre by 0.1 eV, or by 0.3 for an early metal's d and 0.7 for a metal's p."}, "notes": ["Our DFT code projects the states on free atoms' orbitals, made orthogonal by Löwdin's method, and our own script averages over energy, so counts and shares are approximate.", "A shell's centre is the mean energy of the middle 80% of its filled states, over all its element's atoms, and its marks are the means around their 10% and 90% points. Its count includes its share of the bonds, so a formally empty shell has one too.", "What a shell has below the lowest energy that is counted, as in the 2s bands of N, O and F, is left out, so its count can be short.", "In our tests against measurement (in arXiv:1505.05245 and arXiv:2007.11150), r²SCAN put the d states of Zn and Cd 1.6 to 3.2 eV too high.", "Energies are from the Fermi level, and states are counted down to −12 eV, or −17 for Zn 3d. A shell may have gaps between its marks, so its centre is a mean and needn't be a level. Weight in a distant band can pull a mark far out, and the centre too.", "Densities of states are of both spins, and are converged to about 5%, except beside narrow peaks and in dips. Those at the Fermi level are averaged over about 0.1 eV, so beside a steep edge they take in its tail.", "The rest of the states lies in shells that aren't named, such as most elements' outer s, or in no orbital, as between the atoms. Most metals' empty p shells aren't projected on, so their neighbours' counts and shares take in part of that weight.", "The empty d shell of Sr is projected on for the shares, and not for the counts.", "The d shell of Sr is wide enough to take in part of the neighbours' states, so its weight at the Fermi level can be too high.", "These states are calculated without spin–orbit coupling, which would split Ta 5d.", "The remaining notes are on the crystal's structure and ground state.", "r²SCAN can give a metal moments that are too large, or that the real one lacks, and can choose the wrong order."], "caution": "The crystal's structure or ground state is in some doubt; see the notes after the results.", "structure": {"cell": {"a": 5.648, "b": 5.616, "c": 9.748, "beta": 125.39}, "sites": [["Sr", "4e", 0.2468, 0.0138, 0.7493], ["Zn", "2a", 0, 0, 0], ["Ta", "2d", 0.5, 0, 0.5], ["O", "4e", 0.209, 0.2261, 0.4741], ["O", "4e", 0.2486, 0.7339, 0.4738], ["O", "4e", 0.3044, 0.005, 0.2542]], "relaxed_in": "r²SCAN", "starting_structure": "a calculated one from the Alexandria database"}, "values": {"filled_shells": {"Zn 3d": {"electrons_per_atom": 9.8, "centre_eV": -4.82, "lower_mark_eV": -5.6, "upper_mark_eV": -2.3}, "Ta 5d": {"electrons_per_atom": 2.4, "centre_eV": -3.46, "lower_mark_eV": -5.1, "upper_mark_eV": -2.1}, "O 2p": {"electrons_per_atom": 5.1, "centre_eV": -1.99, "lower_mark_eV": -4.6, "upper_mark_eV": -0.4}}, "states_at_the_fermi_level_per_eV_per_atom": 0.33, "mean_states_per_eV_per_atom_in_ranges_from_the_fermi_level": {"−1.5 to 0 eV": 1.01, "−0.3 to 0 eV": 0.72, "0 to 0.3 eV": 0.25, "0 to 1.5 eV": 0.067}, "shares_at_the_fermi_level_percent": {"O 2p": 88, "Zn 3d": 8, "Sr 4d": 1, "Ta 5d": 1, "the rest": 3}, "states_at_the_fermi_level_per_eV_per_atom_of_its_element": {"Sr 4d": 0.018, "Zn 3d": 0.25, "Ta 5d": 0.028, "O 2p": 0.47}}, "ground_state": {"method": "r²SCAN", "program": "our DFT code", "energy_above_hull_meV_per_atom": 69, "magnetic_order": "ferromagnetic"}, "notes_on_the_results": {"notes": ["Within 1.5 eV of the Fermi level the density of states, per eV and atom and averaged over about 0.1 eV, is highest (1.16) at −1.25 eV. It stays above half of that from −2.08 to −0.08 eV, which reaches beyond those 1.5 eV. Within 1.5 eV of the Fermi level it is lowest (0.000) at the upper end of that range.", "The remaining notes are on the crystal's structure and ground state.", "The crystal's carriers and moments are those of holes in its anions' p bands. A functional without exact exchange spreads such holes too far, and so can a hybrid on the same symmetric structure. A real crystal would probably trap them, on single anions or in bonds between two, and not be a magnetic metal."]}, "run_times": {"this_property": ["Our DFT code, r²SCAN single point with density of states, 2 runs (20 atoms, 245 k-points, 1,296-point k-mesh for the density of states, spin-polarised): 2.6 to 3.2 min each on 16 vCPUs (AMD EPYC).", "Of these, the runs added for the analysis of the shells (methods run: r²SCAN) used 42 vCPU-minutes.", "Of these, the runs added for the analysis of the Fermi level (methods run: r²SCAN) used 51 vCPU-minutes.", "A calculation may also rest on runs that weren't added for it."]}}